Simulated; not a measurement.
{"formula": "SrInGa3", "space_group": "Cmcm", "property": "relaxed structure and formation energy", "method": {"name": "r²SCAN", "program": "dft", "known_error": "On alloys and other crystals with few anions or none in our tests, it missed measured formation enthalpies by 0.05 eV per atom and volumes by 1.5% on average. Its competing phases and elements may have used any of our builds. Put on one zero, their energies agreed within 0.13 meV per atom in nine of ten, but about one magnetic run in fifty ended in another state."}, "notes": ["A learned potential took the relaxation's first steps, and DFT finished it. No distortion of lower symmetry was looked for, except any that an order of spins or orbitals brings, so the crystal may be unstable against one.", "The hull is built from a list of measured and predicted phases of these elements, in the same method. Most of those were relaxed by a learned potential and then loosely by DFT, which in a few left the potential's cell as it was.", "The states at the Fermi level are averaged over about 0.1 eV.", "A label such as Ga1 counts that element's sites, in the structure's order.", "The formation energy is relative to fcc Sr (ferromagnetic in r²SCAN, unlike the real metal; the moments lower that metal by about 8 meV per Sr atom), tetragonal In and α-Ga.", "Our list of phases has no other structure of this formula, so none was compared."], "structure": {"cell": {"a": 4.591, "b": 23.852, "c": 4.333}, "sites": [["Sr", "4c", 0, 0.0783, 0.25], ["In", "4c", 0, 0.799, 0.25], ["Ga", "4c", 0, 0.3702, 0.25], ["Ga", "4c", 0, 0.4754, 0.25], ["Ga", "4c", 0, 0.6875, 0.25]], "relaxed_in": "r²SCAN", "before_relaxation": {"source": "a calculated one from the Alexandria database", "space_group": "Cmcm", "cell": {"a": 4.649, "b": 24.086, "c": 4.376}, "sites": [["Sr", "4c", 0, 0.0786, 0.25], ["In", "4c", 0, 0.799, 0.25], ["Ga", "4c", 0, 0.3707, 0.25], ["Ga", "4c", 0, 0.4754, 0.25], ["Ga", "4c", 0, 0.6871, 0.25]]}}, "values": {"formation_energy_eV_per_atom": -0.409, "energy_above_hull_meV_per_atom": 52, "cohesive_energy_eV_per_atom": 2.95, "band_gap_eV": 0.0, "states_at_fermi_level_per_eV_per_atom": 0.29, "unenhanced_sommerfeld_coefficient_mJ_per_K2_per_mol_of_atoms": 0.68, "density_g_per_cm3": 5.76, "volume_Å3_per_atom": 23.72, "magnetic_order": "none", "dimensions_of_bonding": 3, "is_polar": false, "nearest_neighbours_Å": {"Ga–Ga": 2.46, "In–Ga": 2.66, "Sr–Ga": 3.36}, "neighbours": {"Sr": "12 Ga at 3.36 to 3.47 Å and 2 In at 3.64 Å", "In": "7 Ga (1 at 2.66, 2 at 2.86 and 4 at 3.17 Å) and 2 Sr at 3.64 Å", "Ga1": "3 Ga (1 at 2.51 and 2 at 2.57 Å), 2 In at 2.86 Å and 4 Sr at 3.39 Å", "Ga2": "3 Ga (2 at 2.46 and 1 at 2.51 Å) and 6 Sr (2 at 3.36 and 4 at 3.41 Å)", "Ga3": "2 Ga at 2.57 Å, 5 In (1 at 2.66 and 4 at 3.17 Å) and 2 Sr at 3.47 Å"}, "shortest_distances_of_other_pairs_Å": {"In–In": 3.93}, "lowest_mixture_of_other_formulas": [{"formula": "SrGa4", "space_group": "I4/mmm", "share_of_atoms": 0.75, "formation_energy_eV_per_atom": -0.479, "structure_is_from": "the Materials Project"}, {"formula": "SrIn4", "space_group": "I4/mmm", "share_of_atoms": 0.25, "formation_energy_eV_per_atom": -0.407, "structure_is_from": "the Materials Project"}], "energy_above_that_mixture_meV_per_atom": 52}, "notes_on_the_results": {"notes": ["No moments survive from a start with parallel spins."]}, "run_times": {"relaxation_and_ground_state": ["The learned potential PET-MAD, first guess at the structure, which DFT may not use (10 atoms): 9 s on 4 vCPUs (Intel Xeon).", "r²SCAN single point, 3 runs (10 atoms): from 11 s (128 k-points, light settings) to 26 s (48 k-points, spin-polarised) on 4 vCPUs (Intel Xeon), summing to 61 s.", "r²SCAN single point (10 atoms, 480 k-points): 12 s on 16 vCPUs (Intel Xeon).", "r²SCAN relaxation (10 atoms, 168 k-points, 5 steps): 9 s on 16 vCPUs (AMD EPYC).", "r²SCAN single point with band energies (10 atoms, 243 k-points, bands at 177 k-points): 14 s on 16 vCPUs (Intel Xeon).", "Together these used 14 vCPU-minutes."]}}